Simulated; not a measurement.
{"formula": "CdGaSbSe", "space_group": "R3m", "property": "self-trapping of a carrier as a small polaron", "of": {"carrier": "electron"}, "method": {"name": "r²SCAN+rVV10 supercell at one k-point, searched from several distortions in PBEsol, with the carrier's self-interaction avoided by taking its energy from an orbital of the distorted, neutral cell and its forces from a run with a twentieth of it", "program": "VASP 6.6.1, with our DFT code for the permittivities", "known_error": "In 34 cases in oxides and halides, of which only three were free holes, it agreed with measurement on whether a carrier traps itself."}, "notes": ["A starting distortion around a single atom was calculated for Ga and Cd, and for no other element.", "The values leave out spin–orbit coupling.", "The remaining notes are on the crystal's structure and ground state.", "Without spin–orbit coupling, a narrow gap in r²SCAN+rVV10 of a compound of Sb, Te, Hg or Tl can be too wide as well as too narrow.", "With spin–orbit coupling a gap in r²SCAN+rVV10 is usually too narrow, so it needn't be nearer the real one than the gap without."], "values": {"trapping_energy_eV": 0.0}, "structure": {"cell": {"a": 4.305, "c": 21.238}, "sites": [["Cd", "3a", 0, 0, 0], ["Ga", "3a", 0, 0, 0.4956], ["Sb", "3a", 0, 0, 0.8692], ["Se", "3a", 0, 0, 0.3799]], "relaxed_in": "r²SCAN+rVV10", "starting_structure": "a guess, made by putting other elements into a structure that a learned potential had relaxed, and scaling its cell"}, "ground_state": {"method": "r²SCAN+rVV10", "program": "our DFT code", "energy_above_hull_meV_per_atom": 13, "magnetic_order": "none"}, "notes_on_the_results": {"notes": ["The supercell has 48 atoms, and its images lie 11.4 Å apart. In that cell, at one mean-value k-point, away from Γ, VASP relaxed two starting distortions with PBEsol, in which none bound the electron, and then the likeliest of them with r²SCAN+rVV10. In r²SCAN+rVV10, at that k-point, the undistorted cell's lowest empty orbital is 37% on Se, 37% on Cd, 15% on Sb and 11% on Ga, counting only what lies within spheres about the atoms, which would miss much of it if it is s-like.", "No self-trapped electron was found. From the likeliest starting structure it spread too far to count as localised in both functionals, even when the forces that it exerts on the atoms were artificially increased. So the trapping energy is given as 0. A large polaron, wider than the cell, isn't ruled out."]}, "run_times": {"this_property": ["Our DFT code, r²SCAN single point, 2 runs (4 atoms): 6 s (108 k-points) and 8 s (392 k-points) on 4 vCPUs (AMD EPYC).", "Our DFT code, r²SCAN single point with band energies, 4 runs (4 atoms, 196 k-points): from 7 s (bands at 21 k-points) to 24 s (bands at 150 k-points) on 4 vCPUs (AMD EPYC), summing to 47 s.", "Our DFT code, r²SCAN DFPT Γ-point phonons, permittivity and Born charges with their ground state (4 atoms, 392 k-points, further k-points of its own for the field's response): 49 s on 16 vCPUs (AMD EPYC)."]}}